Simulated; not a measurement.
{"formula": "Ti2Co3Ni", "space_group": "R-3m", "property": "optical response and colour of a metal", "method": {"name": "r²SCAN", "program": "dft", "known_error": "In our tests on 21 metals, its reflectance near 633 nm missed the measured one by 4 percentage points in the median, but by 19 to 28 in copper, TiN and AuAl₂, and in an earlier test by 38 in VN."}, "notes": ["The spectrum is that of independent particles, without local fields or spin–orbit coupling. The free electrons' damping isn't calculated, but taken as 0.1 eV. The transitions between bands are smeared by 0.1 eV, and their lifetimes, which would smooth peaks and dips, are left out.", "A reflectance is a flat surface's at normal incidence, and the colour is that of its mirror reflection in daylight. They and ε are means over polarisations. The film is free-standing and has that mean ε, and the sunlight is AM1.5G. The sphere is far smaller than the wavelength, and a value for a range is a mean over photon energy. The dip is the lowest clear local minimum from 390 to 750 nm, and its place is only rough.", "These are the figures of the magnetic order that is given, and can change much with that order. The plasma energy and colour can be far off if the moments are false.", "The lowest plasmon is taken as the first energy at which ε₁ rises through zero with an ε₂ under 2, or under 5 if that zero is sharp. The strongest peak of energy loss can lie far higher. Over 8 eV ε₁ often grazes zero, so the plasmon can be many eV wide, and another zero could have counted. Its energy hasn't been tested against measurement.", "The remaining notes are on the crystal's structure and ground state.", "r²SCAN puts the magnetic metals Cr, Fe and Co too low in energy beside many of their compounds, so one that has been made can seem unstable, most of all where that element is among its competing phases.", "r²SCAN can give a metal moments that are too large, or that the real one lacks, and can choose the wrong order."], "structure": {"cell": {"a": 4.66, "c": 11.93}, "sites": [["Ti", "6c", 0, 0, 0.3791], ["Co", "9d", 0.5, 0, 0.5], ["Ni", "3a", 0, 0, 0]], "relaxed_in": "r²SCAN", "starting_structure": "a calculated one from the Alexandria database"}, "values": {"unscreened_plasma_energy_of_free_electrons_eV": 3.59, "polarisation_of_plasmon_and_onset": "none, as they are those of the mean ε", "lowest_plasmon_eV": 9.86, "interband_onset_eV": null, "reflectance_percent": {"450 nm": 56, "550 nm": 57, "633 nm": 62, "650 nm": 63}, "permittivity_at_633_nm": {"ε1": -5.9, "ε2": 24}, "dip_in_reflectance": {"wavelength_nm": 460, "reflectance_percent": 56}, "interband_ε2": {"0.5 eV": 70, "0.75 eV": 60, "1 eV": 59, "1.25 eV": 57, "1.5 eV": 39, "2 eV": 23, "3 eV": 24, "5 eV": 8.5}, "plasmonic_quality_−ε1/ε2_at_633_nm": 0.25, "colour_CIELAB": {"L*": 81, "a*": 2, "b*": 1, "C*": 2}, "sunlight_absorbed_by_an_opaque_piece_percent": 36, "daylight_through_a_10_nm_film_percent": 19, "width_of_hyperbolic_range_eV": 0.0, "absorption_of_a_small_sphere_in_water_um2_per_um3": {"400 to 700 nm": 11, "700 to 1350 nm": 3.3}, "mean_interband_ε2_from_800_to_2500_nm": 56}, "ground_state": {"method": "r²SCAN", "program": "dft", "energy_above_hull_meV_per_atom": 72, "magnetic_order": "ferrimagnetic"}, "notes_on_the_results": {"notes": ["The mean ε₁ first rises through zero at 0.59 eV, but with an ε₂ of 68 that is too damped to count as a plasmon. The lowest zero that is sharp, or has little loss, is the plasmon at 9.86 eV.", "The mean ε₂ of the transitions between bands is already over 1 at 0.3 eV, the lowest energy that is looked at, so no onset is given. A clear window, in which it stays under 1 just above the plasmon, is looked for only where the plasmon lies under 5 eV.", "At 633 nm, depending on the polarisation, it reflects 60% across c and 65% along c, a contrast of 5 points.", "The absorption of a small sphere of it in water has no strong, clear peak between 0.5 and 5 eV, but rises to 59 μm² per μm³ by 5 eV. The sphere's plasmon needs ε₁ near −3.5 and a small ε₂.", "From 0.59 eV to 0.64 eV, ε₁ is negative for one polarisation and positive for another. But to count as hyperbolic it has to be larger in size than ε₂ in both, and no such range is 0.05 eV wide. Within that stretch it comes nearest at 0.60 eV, where ε is 2.6 + 64i across c and −3.5 + 75i along c."]}, "run_times": {"this_property": ["r²SCAN single point with independent-particle optics (6 atoms, 11×11×11 k-mesh, 105 bands, k·p interpolation between the k-points, spin-polarised): 96 s on 4 vCPUs (AMD EPYC)."]}}